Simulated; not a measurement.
{"conductor": "Au (fcc)", "space_group": "Fm-3m (225)", "shape": "a free-standing wire along [110]", "atoms_in_the_bare_cut's_repeat": "Au55", "nominal_diameter_nm_at_r²SCAN's_lattice": 2.05, "series": ["The wires of Au (fcc) along [110]"], "about": "The ballistic conductance counts the channels that are open along the current, with the atoms at rest. It's the most that this perfect periodic structure could pass, with ideal contacts, and isn't a resistivity: a real line conducts far less once it's longer than a mean free path, and roughness can scatter its surface's states most.", "method": "Plane-wave PAW DFT in VASP, in r²SCAN, PBEsol and RPBE, at 450 eV, with the datasets Au, about 11 Å of vacuum and no dipole correction. The structure is r²SCAN's, and in PBEsol and RPBE it's scaled evenly to that method's own bulk volume, without being relaxed again. The self-consistent run, which gives the work function, has a Gaussian smearing of 0.06 eV, and k-points that span 60 Å or more. In its fixed potential we took the bands and their slopes at 66 k-points in r²SCAN, on a mesh that is 3 times as fine near the Fermi level. Our own script then continued each level linearly across its cell of that mesh, found the chemical potential at 300 K, and averaged the number of open channels over the electrons' energies. The bulk's values are calculated likewise, along the same direction. The nominal diameter and cross-section are those of a cylinder that holds the conductor's atoms at the bulk's mean volume for an atom. The excess energy is at 0 K, over as much of the bulk crystal as its atoms make. 1 fΩ m² is 10⁻¹⁵ Ω m², and one quantum is 77.5 µS.", "structure_found_by": "Of the round cuts of about this diameter through the crystal, we took the one that breaks the fewest bonds for its girth, by a count of bonds and not by DFT. It keeps r²SCAN's bulk lattice along its axis, in the shortest repeat. PBEsol relaxed all its atoms, both as cut and from a shaken start with no symmetry. The shaken one ended no lower, to within 14 meV, so r²SCAN then relaxed the other. Longer repeats and other packings weren't searched, so it needn't be the lowest form, and a real wire might reconstruct or break up. r²SCAN's relaxation has 0.1 eV of smearing, and k-points that span 40 Å or more. With those it also tried a start with parallel moments and one with mixed signs. No moment of 0.1 μB stayed that lowers the cell by 3 meV, so the final runs start with no spin.", "tests": "Our sums gave free electrons' exact conductance within 1% in one, two and three dimensions, but they can miscount at a node or a small gap, usually upwards, unless the mesh there is very fine. Several metals' bulk conductances are within about 1% of those that a second code, our DFT code, gave by another method, and CoSi's and CuAl2's within 3%. A finer mesh moved most tested bulks' by at most about 1%. In six wires, of Cu, Ru, Mo, NiAl, CoSi and NbAs, a cutoff of 600 eV, 5 Å more vacuum or denser k-points in the self-consistent run moved r²SCAN's conductance by at most 1.3%, its excess energy by 0.2% and its work function by 0.09 eV (2%). Two other settings matter more. ", "lab_check": "The conductance hasn't been checked against measurements. The work functions missed our check, on 24 clean faces of ten elements, in films of 1.5 nm or more, against Derry, Kern and Worth's recommended values (as arXiv:1902.07811 quotes them). On average r²SCAN's were 0.28 eV (5.9%) off, PBEsol's 0.20 eV (4.2%) and RPBE's 0.41 eV (8.7%), mostly too low, where our mark was 5%. Their changes between faces were 38 to 43% off, against a mark of 35%, though about 89% had the right sign.", "results": {"r²SCAN": {"ballistic_conductance_along": {"[110]": {"in_quanta_of_2e2_over_h": 36.0, "per_area_of_the_cross_section_per_fOhm_m2": 0.842, "the_bulk's_per_fOhm_m2": 0.902, "over_the_bulk's": 0.933, "quanta_with_the_chemical_potential_shifted_by_eV": {"-0.2": 37.4, "-0.1": 36.7, "+0.1": 37.5, "+0.2": 38.1}, "conductivity_over_the_bulk's_if_all_states_had_one_lifetime": 0.843}}, "density_of_states_at_the_chemical_potential_per_eV_and_atom_of_the_conductor": 0.269, "the_bulk's_density_of_states": 0.27, "work_function_eV": 5.08, "excess_energy_eV_per_atom": 0.209, "excess_energy_per_nominal_surface_J_m2": 0.98}, "PBEsol": {"lengths_scaled_by": 0.9891, "ballistic_conductance_along": {"[110]": {"in_quanta_of_2e2_over_h": 37.0, "per_area_of_the_cross_section_per_fOhm_m2": 0.885, "the_bulk's_per_fOhm_m2": 0.918, "over_the_bulk's": 0.964, "quanta_with_the_chemical_potential_shifted_by_eV": {"-0.2": 36.8, "-0.1": 36.4, "+0.1": 36.7, "+0.2": 36.3}, "conductivity_over_the_bulk's_if_all_states_had_one_lifetime": 0.841}}, "density_of_states_at_the_chemical_potential_per_eV_and_atom_of_the_conductor": 0.298, "the_bulk's_density_of_states": 0.284, "work_function_eV": 5.2, "excess_energy_eV_per_atom": 0.233, "excess_energy_per_nominal_surface_J_m2": 1.11}, "RPBE": {"lengths_scaled_by": 1.0173, "ballistic_conductance_along": {"[110]": {"in_quanta_of_2e2_over_h": 36.8, "per_area_of_the_cross_section_per_fOhm_m2": 0.833, "the_bulk's_per_fOhm_m2": 0.873, "over_the_bulk's": 0.954, "quanta_with_the_chemical_potential_shifted_by_eV": {"-0.2": 37.4, "-0.1": 37.0, "+0.1": 37.5, "+0.2": 38.4}, "conductivity_over_the_bulk's_if_all_states_had_one_lifetime": 0.876}}, "density_of_states_at_the_chemical_potential_per_eV_and_atom_of_the_conductor": 0.302, "the_bulk's_density_of_states": 0.295, "work_function_eV": 4.91, "excess_energy_eV_per_atom": 0.13, "excess_energy_per_nominal_surface_J_m2": 0.59}}, "agreement_on_the_conductance_per_area": {"[110]": {"range_across_methods_as_percent_of_their_mean": 6, "it_is": "below the bulk's in every method"}}, "inside_the_wire": {"about": "In r²SCAN. The shares of the conductance along [110] weigh each state by its projections on the atoms' spheres, which favour d orbitals.", "a_bond_joins_atoms_of_the_ideal_cut_within_A": 3.5, "percent_of_the_bulk's_bonds_lost": 13, "mean_change_in_a_bond's_length_percent": -0.5, "widest_distance_across_between_nuclei_A": 19.8, "percent_of_atoms_that_lost_a_bond": 42, "percent_of_the_conductance_on_those": 43}, "structure_in_r²SCAN": {"repeat_A": [[2.9184, 0.0, 0.0]], "currents'_directions": {"[110]": [1.0, 0.0, 0.0]}, "atoms_A": [["Au", 0.0, 6.597, 14.542], ["Au", 0.0, 8.299, 12.135], ["Au", 1.459, 9.104, 14.509], ["Au", 1.459, 5.799, 12.172], ["Au", 1.459, 7.402, 16.923], ["Au", 1.459, 10.813, 12.1], ["Au", 1.459, 4.073, 14.535], ["Au", 1.459, 7.453, 9.757], ["Au", 0.0, 9.878, 16.889], ["Au", 0.0, 11.605, 14.445], ["Au", 0.0, 4.905, 16.884], ["Au", 0.0, 9.944, 9.759], ["Au", 0.0, 3.295, 12.167], ["Au", 0.0, 4.961, 9.813], ["Au", 0.0, 8.217, 19.324], ["Au", 0.0, 13.348, 12.07], ["Au", 1.459, 12.346, 16.801], ["Au", 1.459, 5.759, 19.298], ["Au", 1.459, 12.505, 9.761], ["Au", 0.0, 1.55, 14.545], ["Au", 0.0, 6.623, 7.375], ["Au", 1.459, 9.081, 7.348], ["Au", 1.459, 2.343, 16.872], ["Au", 1.459, 10.669, 19.274], ["Au", 1.459, 2.437, 9.794], ["Au", 1.459, 14.119, 14.398], ["Au", 1.459, 0.835, 12.168], ["Au", 1.459, 4.143, 7.493], ["Au", 0.0, 3.293, 19.153], ["Au", 0.0, 11.548, 7.483], ["Au", 0.0, 13.138, 19.132], ["Au", 0.0, 14.808, 16.773], ["Au", 0.0, 6.549, 21.782], ["Au", 0.0, 15.111, 9.679], ["Au", 1.459, 8.967, 21.791], ["Au", 1.459, 15.925, 11.956], ["Au", 0.0, -0.251, 16.978], ["Au", 0.0, 8.318, 4.867], ["Au", 0.0, -0.05, 9.789], ["Au", 0.0, 1.605, 7.45], ["Au", 1.459, -1.017, 14.699], ["Au", 1.459, 5.913, 4.904], ["Au", 1.459, 4.126, 21.71], ["Au", 1.459, 14.237, 7.419], ["Au", 0.0, 11.377, 21.736], ["Au", 0.0, 16.677, 14.246], ["Au", 1.459, 0.591, 19.233], ["Au", 1.459, 10.725, 4.909], ["Au", 0.0, 3.495, 5.2], ["Au", 0.0, -1.543, 12.32], ["Au", 1.459, 15.649, 19.138], ["Au", 0.0, 1.712, 21.393], ["Au", 0.0, 13.135, 5.248], ["Au", 1.459, 17.189, 16.627], ["Au", 1.459, 13.794, 21.426]]}, "run_times": ["r²SCAN relaxation of a bulk crystal, in VASP, 2 runs (1 atoms): 11 to 29 s each on 16 vCPUs (AMD EPYC, Intel Xeon).", "r²SCAN bands of a bulk crystal, in VASP (1 atoms): 140 s on 16 vCPUs (AMD EPYC).", "PBEsol relaxation of a bulk crystal, in VASP, 2 runs (1 atoms): 5 to 12 s each on 16 vCPUs (AMD EPYC).", "PBEsol bands of a bulk crystal, in VASP (1 atoms): 50 s on 16 vCPUs (AMD EPYC).", "RPBE relaxation of a bulk crystal, in VASP, 2 runs (1 atoms): 8 to 11 s each on 16 vCPUs (AMD EPYC).", "RPBE bands of a bulk crystal, in VASP (1 atoms): 76 s on 16 vCPUs (Intel Xeon).", "PBEsol relaxation of a wire, in VASP, 2 runs (55 atoms): 6,440 to 22,867 s each on 32 vCPUs (AMD EPYC, Intel Xeon).", "r²SCAN relaxation of a wire, in VASP (55 atoms): 14,474 s on 32 vCPUs (Intel Xeon).", "r²SCAN single point of a wire, in VASP, 2 runs (55 atoms): 3,781 to 10,428 s each on 32 vCPUs (AMD EPYC, Intel Xeon).", "r²SCAN bands of a wire, in VASP (55 atoms): 22,068 s on 32 vCPUs (Intel Xeon).", "r²SCAN single point of a bulk crystal, in VASP (1 atoms): 57 s on 16 vCPUs (Intel Xeon).", "PBEsol bands of a wire, in VASP (55 atoms): 8,951 s on 32 vCPUs (AMD EPYC).", "PBEsol single point of a bulk crystal, in VASP (1 atoms): 27 s on 16 vCPUs (Intel Xeon).", "RPBE bands of a wire, in VASP (55 atoms): 10,654 s on 32 vCPUs (AMD EPYC).", "RPBE single point of a bulk crystal, in VASP (1 atoms): 29 s on 16 vCPUs (Intel Xeon)."]}